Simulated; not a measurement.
{"formula": "NaAgPuI6", "space_group": "P312", "property": "band gap", "method": {"name": "HSE06, without phonons or spin–orbit coupling", "program": "dft", "known_error": "We have no test on such magnets, and in our tests on four magnetic dioxides of actinides HSE06 missed the measured gap by 0.3 eV on average."}, "notes": ["Whether the gap is direct is judged in the zone of the magnetic cell, which is twice as large as the crystal's primitive cell and folds its bands.", "HSE06 with spin–orbit coupling isn't set up here for magnets.", "Spin–orbit coupling, which is left out, splits a partly filled f shell, and may change this gap markedly.", "The remaining notes are on the crystal's structure and ground state.", "A partly filled 5f shell has several states in r²SCAN, and a calculation can end in one that is up to 0.1 eV per atom above the lowest, with another gap and another ranking of the magnetic orders.", "r²SCAN puts the filled 5f levels of plutonium too high and the empty ones too low, so the real gap may be much wider than r²SCAN's, as it was by 1.5 to 2 eV in our tests of three dioxides.", "The ground state's band edges weren't searched for again with spin–orbit coupling, so its gap with that may be too wide. The ground state's two gaps alone don't show whether spin–orbit coupling has inverted the bands.", "r²SCAN+rVV10 can choose the wrong magnetic order, or give one to a crystal that really has none."], "caution": "The crystal's structure or ground state is in some doubt; see the notes after the results.", "structure": {"cell": {"a": 7.452, "c": 7.149}, "sites": [["Na", "1a", 0, 0, 0], ["Ag", "1d", "1/3", "2/3", 0.5], ["Pu", "1f", "2/3", "1/3", 0.5], ["I", "6l", 0.3488, 0.0031, 0.2506]], "relaxed_in": "r²SCAN+rVV10", "starting_structure": "a calculated one from the Alexandria database"}, "values": {"band_gap_eV": 0.82, "gap_type": "indirect", "least_direct_gap_eV": 0.85, "band_gap_with_spin_orbit_eV": null}, "ground_state": {"method": "r²SCAN+rVV10", "program": "dft", "energy_above_hull_meV_per_atom": 37, "band_gap_eV": 0.1, "band_gap_with_spin_orbit_eV": 0.26, "magnetic_order": "antiferromagnetic"}, "notes_on_the_results": {"notes": ["The remaining notes are on the crystal's structure and ground state.", "The ground state's moments on plutonium are the spins alone, without the orbital moments that spin–orbit coupling brings. The real moments on plutonium, and their order, may be quite different, or they may vanish.", "The spins lie 7.1 Å or more apart and hardly couple, so they would be paramagnetic at all but the lowest temperatures."]}, "run_times": {"this_property": ["HSE06 single point with band energies, 4 runs (18 atoms, 12 k-points, spin-polarised): from 27 min (bands at 14 k-points) to 39 min (bands at 9 k-points) on 32 vCPUs, summing to 2.1 h.", "PBEsol+U single point, with its SCF unconverged (18 atoms, 4 k-points, spin-polarised): 3.0 min on 4 vCPUs (Intel Xeon).", "PBEsol+U single point, 2 runs (18 atoms, 4 k-points, spin-polarised): 38 s to 7.2 min each on 4 vCPUs (Intel Xeon).", "PBEsol+U search for the lowest filling of the orbitals (18 atoms, 4 k-points, spin-polarised, light settings): 6.5 min on 4 vCPUs (Intel Xeon).", "Together these used 70 vCPU-hours."]}}